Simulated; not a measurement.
{"formula": "Y2PtSn2", "space_group": "C2/m", "property": "relaxed structure and formation energy", "method": {"name": "r²SCAN", "program": "dft", "known_error": "On alloys and other crystals with few anions or none in our tests, it missed measured formation enthalpies by 0.05 eV per atom and volumes by 1.5% on average. Its competing phases and elements may have used any of our builds. Put on one zero, their energies agreed within 0.13 meV per atom in nine of ten, but about one magnetic run in fifty ended in another state."}, "notes": ["The values with spin–orbit coupling rest on a further run, with no atom moved and the spins started along c. All the others leave it out.", "The hull is built from a list of measured and predicted phases of these elements, in the same method. Most of those were relaxed by a learned potential and then loosely by DFT, which in a few left the potential's cell as it was.", "In our tests the cohesive energies of 22 transition metals missed by 0.4 eV per atom on average, and a compound carries its elements' errors in proportion.", "The states at the Fermi level are averaged over about 0.1 eV.", "A label such as Y1 counts that element's sites, in the structure's order.", "The formation energy is relative to hcp Y (ferromagnetic in r²SCAN, unlike the real metal; the moments lower that metal by about 40 meV per Y atom), fcc Pt and grey Sn.", "Our list of phases has no other structure of this formula, so none was compared.", "r²SCAN puts grey tin, the reference for Sn, about 0.1 eV per atom too far below white tin, the metal (against the real difference in Mehl et al., arXiv:2010.07168). So a metal's formation energy can be about 0.1 eV too high for each Sn atom, as our fit to measured intermetallics also finds, with a wide scatter. That changes its energy above the hull only where elemental Sn is a competing phase."], "caution": "Some of these results are doubtful; see the notes after them.", "structure": {"cell": {"a": 10.93, "b": 4.51, "c": 11.018, "beta": 116.62}, "sites": [["Y", "4i", 0.0003, 0, 0.3278], ["Y", "4i", 0.1843, 0, 0.1222], ["Pt", "4i", 0.2789, 0, 0.6736], ["Sn", "4i", 0.3474, 0, 0.4505], ["Sn", "4i", 0.4661, 0, 0.115]], "relaxed_in": "r²SCAN", "before_relaxation": {"source": "a guess, made by putting other elements into a known structure and scaling its cell", "space_group": "C2/m", "cell": {"a": 11.155, "b": 4.615, "c": 10.953, "beta": 117.95}, "sites": [["Y", "4i", 0.0059, 0, 0.3253], ["Y", "4i", 0.1888, 0, 0.1078], ["Pt", "4i", 0.2726, 0, 0.6548], ["Sn", "4i", 0.3593, 0, 0.4426], ["Sn", "4i", 0.4837, 0, 0.1135]]}}, "values": {"formation_energy_eV_per_atom": -1.018, "energy_above_hull_meV_per_atom": 33, "cohesive_energy_eV_per_atom": 5.11, "band_gap_eV": 0.0, "states_at_fermi_level_per_eV_per_atom": 0.55, "unenhanced_sommerfeld_coefficient_mJ_per_K2_per_mol_of_atoms": 1.29, "density_g_per_cm3": 8.35, "volume_Å3_per_atom": 24.28, "magnetic_order": "ferromagnetic", "kind_of_order_is_decided_in_this_method": false, "net_moment_μB_per_formula_unit": 0.28, "formation_energy_with_spin_orbit_eV_per_atom": -1.011, "band_gap_with_spin_orbit_eV": 0.0, "dimensions_of_bonding": 3, "is_polar": false, "nearest_neighbours_Å": {"Pt–Sn": 2.68, "Y–Pt": 3.05}, "neighbours": {"Y1": "3 Pt (1 at 3.05 and 2 at 3.31 Å), 7 Sn at 3.15 to 3.43 Å and 1 Y at 3.64 Å", "Y2": "2 Pt at 3.08 Å, 6 Sn at 3.12 to 3.28 Å and 2 Y at 3.64 and 3.71 Å", "Pt": "4 Sn (2 at 2.68, 1 at 2.72 and 1 at 2.87 Å) and 5 Y (1 at 3.05, 2 at 3.08 and 2 at 3.31 Å)", "Sn1": "3 Pt (2 at 2.68 and 1 at 2.87 Å), 1 Sn at 3.01 Å and 6 Y at 3.19 to 3.43 Å", "Sn2": "1 Pt at 2.72 Å, 1 Sn at 2.94 Å and 7 Y at 3.12 to 3.28 Å"}, "lowest_mixture_of_other_formulas": [{"formula": "YPtSn", "space_group": "P-62m", "share_of_atoms": 0.6, "formation_energy_eV_per_atom": -1.183, "structure_is_by_analogy": true}, {"formula": "YSn", "space_group": "Cmcm", "share_of_atoms": 0.4, "formation_energy_eV_per_atom": -0.853, "structure_is_by_analogy": true}], "energy_above_that_mixture_meV_per_atom": 33}, "notes_on_the_results": {"notes": ["DFT reaches this structure both by itself and after a learned potential has taken the relaxation's first steps. No distortion of lower symmetry was looked for, except any that an order of spins or orbitals brings, so the crystal may be unstable against one.", "The magnetic order is undecided, since the lowest states are too close to rank with confidence. DFT often gives a metal weak moments that the real one lacks, so this one's may not be real.", "Its states at the Fermi level have no value with spin–orbit coupling, since the ground state and the further runs with it and without it don't all have the same net moment, which may or may not be the coupling's doing."]}, "run_times": {"relaxation_and_ground_state": ["The learned potential PET-MAD, first guess at the structure, which DFT may not use (10 atoms): 10 s on 4 vCPUs (Intel Xeon).", "r²SCAN single point, 3 runs (10 atoms): from 8 s (128 k-points, light settings) to 29 s (50 k-points, spin-polarised) on 4 vCPUs (AMD EPYC), summing to 55 s.", "r²SCAN single point, 11 runs: from 9 s (10 atoms, 128 k-points, spin-polarised, light settings) to 86 s (20 atoms, 64 k-points, spin-polarised, light settings) on 16 vCPUs (AMD EPYC), summing to 5.3 min.", "r²SCAN relaxation, 2 runs (10 atoms, spin-polarised): 17 s (64 k-points, 6 steps) and 43 s (196 k-points, 5 steps) on 16 vCPUs (AMD EPYC).", "r²SCAN single point with band energies (10 atoms, 450 k-points, bands at 278 k-points, spin-polarised): 58 s on 16 vCPUs (AMD EPYC).", "r²SCAN single point with density of states (10 atoms, 100 k-points, 800-point k-mesh for the density of states, spin-polarised): 34 s on 16 vCPUs (AMD EPYC).", "r²SCAN+SOC single point with density of states (10 atoms, 100 k-points, 800-point k-mesh for the density of states): 79 s on 16 vCPUs (AMD EPYC).", "Together these used 2.5 vCPU-hours."]}}